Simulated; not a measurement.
{"formula": "Li6BrCl5", "space_group": "C2/m", "property": "relaxed structure and formation energy", "method": {"name": "r²SCAN", "program": "dft", "known_error": "On oxides and halides in our tests, it missed measured formation enthalpies by 0.07 eV per atom and volumes by 1% on average. Its competing phases and elements may have used any of our builds. Put on one zero, their energies agreed within 0.13 meV per atom in nine of ten, but about one magnetic run in fifty ended in another state."}, "notes": ["A learned potential took the relaxation's first steps, and DFT finished it. No distortion of lower symmetry was looked for, except any that an order of spins or orbitals brings, so the crystal may be unstable against one.", "The hull is built from a list of measured and predicted phases of these elements, in the same method. Most of those were relaxed by a learned potential and then loosely by DFT, which in a few left the potential's cell as it was.", "A label such as Li1 counts that element's sites, in the structure's order.", "The formation energy is relative to bcc Li, solid Br₂ and Cl₂ molecules.", "Our list of phases has no other structure of this formula, so none was compared.", "The gap of a halide in r²SCAN is typically 25 to 35% too narrow, by our tests."], "values": {"formation_energy_eV_per_atom": -2.009, "energy_above_hull_meV_per_atom": 7, "cohesive_energy_eV_per_atom": 3.45, "band_gap_eV": 6.75, "gap_is_direct": false, "least_direct_gap_eV": 6.8, "density_g_per_cm3": 2.38, "volume_Å3_per_atom": 17.37, "magnetic_order": "none", "dimensions_of_bonding": 3, "is_polar": false, "nearest_neighbours_Å": {"Li–Cl": 2.51, "Li–Br": 2.66}, "neighbours": {"Li1": "5 Cl (1 at 2.51, 2 at 2.58 and 2 at 2.61 Å) and 1 Br at 2.67 Å [LiCl₅Br octahedron]", "Li2": "5 Cl at 2.51 to 2.61 Å and 1 Br at 2.66 Å [LiCl₅Br octahedron]", "Br": "6 Li (4 at 2.66 and 2 at 2.67 Å)", "Cl1": "6 Li (2 at 2.51 and 4 at 2.61 Å)", "Cl2": "6 Li (2 at 2.57 and 4 at 2.58 Å)", "Cl3": "6 Li (2 at 2.51 and 4 at 2.61 Å)"}, "shortest_distances_of_other_pairs_Å": {"Li–Li": 3.59}, "lowest_mixture_of_other_formulas": [{"formula": "LiCl", "space_group": "Fm-3m", "share_of_atoms": 0.833, "formation_energy_eV_per_atom": -2.071, "structure_is_from": "the Materials Project"}, {"formula": "LiBr", "space_group": "P6_3mc", "share_of_atoms": 0.167, "formation_energy_eV_per_atom": -1.743, "structure_is_from": "the Materials Project"}], "energy_above_that_mixture_meV_per_atom": 7}, "structure": {"cell": {"a": 6.344, "b": 10.992, "c": 6.34, "beta": 109.46}, "sites": [["Li", "4i", 0.2597, 0, 0.7447], ["Li", "8j", 0.2431, 0.3277, 0.7467], ["Br", "2a", 0, 0, 0], ["Cl", "2d", 0, 0.5, 0.5], ["Cl", "4g", 0, 0.3336, 0], ["Cl", "4h", 0, 0.168, 0.5]], "relaxed_in": "r²SCAN", "before_relaxation": {"source": "a calculated one from the Alexandria database", "space_group": "C2/m", "cell": {"a": 6.385, "b": 11.089, "c": 6.392, "beta": 109.54}, "sites": [["Li", "4i", 0.2587, 0, 0.7448], ["Li", "8j", 0.2431, 0.3275, 0.7466], ["Br", "2a", 0, 0, 0], ["Cl", "2d", 0, 0.5, 0.5], ["Cl", "4g", 0, 0.3338, 0], ["Cl", "4h", 0, 0.168, 0.5]]}}, "notes_on_the_results": {"notes": ["Through its 1 Br and 5 Cl, each Li shares edges with 12 Li, and corners with 6 Li (Li–Cl/Br–Li 177 to 180°).", "The LiBr in the mixture lies 7 meV per atom below its usual form, which is in space group Fm-3m (COD 9008664).", "The relaxed crystal is itself among the listed phases, one from Alexandria.", "No moments survive from a start with parallel spins.", "The band gap is indirect, from the zone-boundary point k = (0, 1, 0) to Γ. The least direct gap lies at Γ. Here k is in the reciprocal axes of the conventional cell."]}, "run_times": {"relaxation_and_ground_state": ["The learned potential PET-MAD, first guess at the structure, which DFT may not use (12 atoms): 13 s on 4 vCPUs (Intel Xeon).", "r²SCAN single point, 2 runs (12 atoms): 12 s (48 k-points, spin-polarised) and 14 s (192 k-points) on 4 vCPUs (Intel Xeon).", "r²SCAN relaxation (12 atoms, 48 k-points, 4 steps): 13 s on 4 vCPUs (Intel Xeon).", "r²SCAN single point with band energies (12 atoms, 60 k-points, bands at 118 k-points): 6 s on 16 vCPUs (Intel Xeon).", "r²SCAN single point with band energies (12 atoms, 60 k-points, bands at 20 k-points): 24 s on 4 vCPUs (Intel Xeon).", "Together these used 6.7 vCPU-minutes."]}}